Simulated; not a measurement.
{"formula": "La2FeIr4P3", "space_group": "P-4m2", "property": "electric field gradients and quadrupole couplings", "method": {"name": "r²SCAN", "program": "dft", "known_error": "These runs use the DFT code's usual PAW data, as the ground state did."}, "notes": ["The gradients are for atoms at rest. Vzz is the tensor's principal value of largest size. A coupling is the size of eQVzz/h, for the isotope's tabulated quadrupole moment Q (Stone, IAEA, INDC(NDS)-0833, 2021). A site's number counts its element's sites in the structure's order.", "Spin–orbit coupling is left out, which can move the gradients at and beside Ir. In our tests it moved some heavy elements' by next to nothing, and Bi's in Bi₂Se₃ by over half.", "The remaining notes are on the crystal's structure and ground state.", "r²SCAN puts the magnetic metals Cr, Fe and Co too low in energy beside many of their compounds, so one that has been made can seem unstable, most of all where that element is among its competing phases.", "r²SCAN can give a metal moments that are too large, or that the real one lacks, and can choose the wrong order."], "caution": "Some of these results are doubtful; see the notes after them.", "structure": {"cell": {"a": 4.138, "c": 9.948}, "sites": [["La", "2g", 0, 0.5, 0.246], ["Fe", "1a", 0, 0, 0], ["Ir", "1c", 0.5, 0.5, 0.5], ["Ir", "1d", 0, 0, 0.5], ["Ir", "2g", 0, 0.5, 0.8736], ["P", "1b", 0.5, 0.5, 0], ["P", "2g", 0, 0.5, 0.6362]], "relaxed_in": "r²SCAN", "starting_structure": "a calculated one from the Alexandria database"}, "values": {"sites": {"La": {"Vzz_1e21_V_per_m2": -3.4, "asymmetry": 0.23, "isotope": "139La", "quadrupole_coupling_size_MHz": 16.9, "highest_NQR_line_MHz": 3.61}, "Fe": {"Vzz_1e21_V_per_m2": 2.64, "asymmetry": 0.59}, "Ir1": {"Vzz_1e21_V_per_m2": -16.9, "asymmetry": 0.01, "Vzz_axis": "along c", "isotope": "191Ir", "quadrupole_coupling_size_MHz": 334, "highest_NQR_line_MHz": 167}, "Ir2": {"Vzz_1e21_V_per_m2": -11.4, "asymmetry": 0.01, "Vzz_axis": "along c", "isotope": "191Ir", "quadrupole_coupling_size_MHz": 225, "highest_NQR_line_MHz": 112}, "Ir3": {"Vzz_1e21_V_per_m2": 23.1, "asymmetry": 0.38, "Vzz_axis": "at right angles to c", "isotope": "191Ir", "quadrupole_coupling_size_MHz": 457, "highest_NQR_line_MHz": 234}, "P1": {"Vzz_1e21_V_per_m2": -0.24, "asymmetry": 0.84}, "P2": {"Vzz_1e21_V_per_m2": -1.7, "asymmetry": 0.22}}}, "ground_state": {"method": "r²SCAN", "program": "dft", "energy_above_hull_meV_per_atom": 49, "magnetic_order": "antiferromagnetic"}, "notes_on_the_results": {"notes": ["By Löwdin's projections in the DFT code, Ir1's d orbitals hold 8.03 electrons, and dxy + dx²−y² − (dxz + dyz)/2 − dz² is −0.20, with z along the axis of Vzz; Ir2's d orbitals hold 8.03 electrons, and dxy + dx²−y² − (dxz + dyz)/2 − dz² is −0.16, with z along the axis of Vzz; Ir3's d orbitals hold 8.08 electrons, and dxy + dx²−y² − (dxz + dyz)/2 − dz² is 0.00, with z along the axis of Vzz. These counts move charge from anions to cations, so they compare only between sites with like neighbours, and to about 0.03 electron. A positive imbalance makes Vzz more positive, but uneven p orbitals, which aren't counted, often outweigh it.", "The gradient at Ir1, Ir2 and Ir3 is less sure than the known error says.", "At La, Fe, P1 and P2, a coarser mesh of k-points may change the gradient by up to a quarter, or by 0.04 × 10²¹ V/m² where it is small.", "The gradients are those of the magnetic state, whose order, uneven filling of the orbitals or slight distortion can give a site a gradient or an asymmetry that the structure's symmetry forbids. Where it makes a site's atoms differ, the largest is given. Vzz runs from +16.4 to +23.1 at Ir3, from −3.40 to −3.12 at La and from −1.70 to −1.59 at P2. An NQR line leaves out the hyperfine field of that order, which would split it.", "Where the asymmetry is near 1, Vzz's sign and axis say little."]}, "run_times": {"this_property": ["r²SCAN single point with electric field gradients (20 atoms, 540 k-points, spin-polarised): 7.4 min on 16 vCPUs (Intel Xeon).", "r²SCAN single point with electric field gradients on a coarser k-mesh as a check (20 atoms, 280 k-points, spin-polarised): 4.2 min on 16 vCPUs (Intel Xeon).", "r²SCAN single point (20 atoms, 288 k-points, spin-polarised): 86 s on 16 vCPUs (AMD EPYC).", "Together these used 3.5 vCPU-hours."]}}